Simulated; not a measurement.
{"formula": "CaScAg6", "space_group": "C2/m", "property": "electric field gradients and quadrupole couplings", "method": {"name": "r²SCAN", "program": "dft", "known_error": "In our tests on 74 crystals, 83 quadrupole couplings of various elements lay typically 10% from the measured ones, and within 25% four times in five, though small ones can be far off."}, "notes": ["The gradients are for atoms at rest. Vzz is the tensor's principal value of largest size. A coupling is the size of eQVzz/h, for the isotope's tabulated quadrupole moment Q (Stone, IAEA, INDC(NDS)-0833, 2021). A site's number counts its element's sites in the structure's order."], "caution": "Some of these results are doubtful; see the notes after them.", "values": {"sites": {"Ca": {"Vzz_1e21_V_per_m2": 0.99, "asymmetry": 0.72, "isotope": "43Ca", "quadrupole_coupling_size_MHz": 0.977, "highest_NQR_line_MHz": 0.198}, "Sc": {"Vzz_1e21_V_per_m2": 1.28, "asymmetry": 0.06, "Vzz_axis": "at 50° to its shortest bond (to Ag)", "isotope": "45Sc", "quadrupole_coupling_size_MHz": 6.83, "highest_NQR_line_MHz": 1.46}, "Ag1": {"Vzz_1e21_V_per_m2": -1.3, "asymmetry": 0.73}, "Ag2": {"Vzz_1e21_V_per_m2": -1.18, "asymmetry": 0.6}, "Ag3": {"Vzz_1e21_V_per_m2": -6.34, "asymmetry": 0.16}}}, "structure": {"cell": {"a": 9.426, "b": 4.229, "c": 8.608, "beta": 116.78}, "sites": [["Ca", "2a", 0, 0, 0], ["Sc", "2c", 0, 0, 0.5], ["Ag", "4i", 0.2427, 0, 0.8619], ["Ag", "4i", 0.2524, 0, 0.3825], ["Ag", "4i", 0.498, 0, 0.2599]], "relaxed_in": "r²SCAN", "starting_structure": "a calculated one from the Alexandria database"}, "ground_state": {"method": "r²SCAN", "program": "dft", "energy_above_hull_meV_per_atom": 67, "magnetic_order": "none"}, "notes_on_the_results": {"notes": ["At Ca, Ag1, Ag2 and Ag3, a coarser mesh of k-points may change the gradient by up to a quarter, or by 0.04 × 10²¹ V/m² where it is small."]}, "run_times": {"this_property": ["r²SCAN single point with electric field gradients, 2 runs (8 atoms): 10 s (1,200 k-points) and 20 s (2,880 k-points) on 16 vCPUs (AMD EPYC)."]}}